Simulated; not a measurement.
{"formula": "CoAuF6", "space_group": "P-1", "property": "infrared spectrum", "method": {"name": "r²SCAN+U+rVV10 (U = 2.3 eV on Co), from the harmonic vibrations at Γ and the Born charges, with those charges from Berry phases, and with the electronic permittivity in HSE06", "program": "dft", "known_error": "In our tests of r²SCAN on 200 measured infrared and Raman lines of 41 crystals, half of the frequencies were within 1.6% and nine in ten within 7%, soft ones worst, but no intensity was compared with a measurement; none of those tests was on a magnet."}, "notes": ["In our tests HSE06's electronic permittivity was 5% below the measured one in MnO, and 7 to 25% below PBEsol+U's in four oxides.", "By symmetry, the optical modes are 9Ag, seen in Raman spectra alone; and 12Au, seen in infrared spectra alone.", "Only a few kinds of bond are examined in naming a mode's motion, so it may also stretch others.", "The lines are at their harmonic, transverse frequencies. Stability away from Γ wasn't calculated. Intensities are areas, averaged over directions and for a mole of the formula as it's written. A relative one has the largest as 100, and is null where symmetry forbids the line. Only the main shares of the kinetic energy are given.", "The values leave out spin–orbit coupling.", "The remaining notes are on the crystal's structure and ground state.", "In our tests on five chlorides and bromides, the gap in r²SCAN with a U was up to 1.5 eV too narrow. We have tested no fluoride, whose gap may be several eV too narrow.", "r²SCAN+U+rVV10 can choose the wrong magnetic order, or give one to a crystal that really has none."], "caution": "Some of these results are doubtful; see the notes after them.", "values": {"infrared_active_lines": 12, "strongest_line_cm-1": 680, "its_intensity_km_per_mol": 541, "total_intensity_km_per_mol": 2124, "highest_polar_longitudinal_frequency_cm-1": 749, "lines": [{"frequency_cm-1": 94, "symmetry": "Ag", "relative_intensity": null, "raman_active": true, "kinetic_energy": "F 100%"}, {"frequency_cm-1": 110, "symmetry": "Au", "relative_intensity": 10, "raman_active": false, "kinetic_energy": "F 89%"}, {"frequency_cm-1": 143, "symmetry": "Ag", "relative_intensity": null, "raman_active": true, "kinetic_energy": "F 100%"}, {"frequency_cm-1": 144, "symmetry": "Au", "relative_intensity": 1, "raman_active": false, "kinetic_energy": "Co 43%, Au 34%, F 24%"}, {"frequency_cm-1": 168, "symmetry": "Au", "relative_intensity": 4, "raman_active": false, "kinetic_energy": "F 60%, Au 26%"}, {"frequency_cm-1": 190, "symmetry": "Ag", "relative_intensity": null, "raman_active": true, "kinetic_energy": "F 100%"}, {"frequency_cm-1": 202, "symmetry": "Au", "relative_intensity": 35, "raman_active": false, "kinetic_energy": "Co 60%, F 34%"}, {"frequency_cm-1": 212, "symmetry": "Au", "relative_intensity": 12, "raman_active": false, "kinetic_energy": "F 63%, Co 30%"}, {"frequency_cm-1": 218, "symmetry": "Au", "relative_intensity": 21, "raman_active": false, "kinetic_energy": "F 53%, Co 33%"}, {"frequency_cm-1": 231, "symmetry": "Au", "relative_intensity": 6, "raman_active": false, "kinetic_energy": "F 89%"}, {"frequency_cm-1": 234, "symmetry": "Ag", "relative_intensity": null, "raman_active": true, "kinetic_energy": "F 100%"}, {"frequency_cm-1": 253, "symmetry": "Ag", "relative_intensity": null, "raman_active": true, "kinetic_energy": "F 100%"}, {"frequency_cm-1": 300, "symmetry": "Ag", "relative_intensity": null, "raman_active": true, "kinetic_energy": "F 100%"}, {"frequency_cm-1": 346, "symmetry": "Au", "relative_intensity": 15, "raman_active": false, "kinetic_energy": "F 82%", "motion": "stretches Co–F"}, {"frequency_cm-1": 364, "symmetry": "Au", "relative_intensity": 19, "raman_active": false, "kinetic_energy": "F 82%", "motion": "stretches Co–F"}, {"frequency_cm-1": 532, "symmetry": "Ag", "relative_intensity": null, "raman_active": true, "kinetic_energy": "F 100%"}, {"frequency_cm-1": 543, "symmetry": "Ag", "relative_intensity": null, "raman_active": true, "kinetic_energy": "F 100%", "motion": "stretches Co–F"}, {"frequency_cm-1": 565, "symmetry": "Au", "relative_intensity": 85, "raman_active": false, "kinetic_energy": "F 85%"}, {"frequency_cm-1": 577, "symmetry": "Au", "relative_intensity": 83, "raman_active": false, "kinetic_energy": "F 86%"}, {"frequency_cm-1": 611, "symmetry": "Ag", "relative_intensity": null, "raman_active": true, "kinetic_energy": "F 100%", "motion": "stretches Co–F"}, {"frequency_cm-1": 680, "symmetry": "Au", "relative_intensity": 100, "raman_active": false, "kinetic_energy": "F 62%, Co 38%", "motion": "stretches Co–F"}]}, "structure": {"cell": {"a": 4.855, "b": 5.247, "c": 5.343, "alpha": 111.47, "beta": 91.17, "gamma": 121.39}, "sites": [["Co", "1a", 0, 0, 0], ["Au", "1f", 0.5, 0, 0.5], ["F", "2i", 0.081, 0.8152, 0.2465], ["F", "2i", 0.2455, 0.8499, 0.7507], ["F", "2i", 0.3731, 0.3923, 0.2036]], "relaxed_in": "r²SCAN+U+rVV10 (U = 2.3 eV on Co)", "starting_structure": "a calculated one from the Alexandria database"}, "ground_state": {"method": "r²SCAN+U+rVV10", "program": "dft", "energy_above_hull_meV_per_atom": 14, "magnetic_order": "antiferromagnetic"}, "notes_on_the_results": {"notes": ["The second strongest line, at 565 cm⁻¹, is 85% as strong as the strongest, so a small error could make them change places.", "The Born charges, as means over directions and each element's atoms, are 3.43 for Co, 2.59 for Au and −1.00 for F. A line's dipole needn't follow from the mean Born charges, since their principal values run from 1.50 to 3.20 for Au and from −2.11 to −0.33 for F."]}, "run_times": {"this_property": ["r²SCAN+U+rVV10 finite-difference Γ-point phonons with their ground state (16 atoms, 80 k-points, spin-polarised): 13 min on 16 vCPUs (Intel Xeon).", "r²SCAN+U+rVV10 single point with Berry-phase polarisation, 25 runs (16 atoms, 144 k-points, spin-polarised): 15 to 51 s each on 16 vCPUs, summing to 14 min.", "HSE06 single point (16 atoms, 24 k-points, spin-polarised): 2.9 min on 16 vCPUs (Intel Xeon).", "HSE06 DFPT permittivity and Born charges with their ground state (16 atoms, 24 k-points, further k-points of its own for the field's response, spin-polarised): 7.2 min on 32 vCPUs (Intel Xeon).", "Together these used 12 vCPU-hours."]}}